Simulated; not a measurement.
{"formula": "YNi2Al3", "space_group": "P6/mmm", "property": "electric field gradients and quadrupole couplings", "method": {"name": "r²SCAN", "program": "our DFT code", "known_error": "In our tests on 74 crystals, 83 quadrupole couplings of various elements lay typically 10% from the measured ones, and within 25% four times in five, though small ones can be far off."}, "notes": ["The gradients are for atoms at rest. Vzz is the tensor's principal value of largest size. A coupling is the size of eQVzz/h, for the isotope's tabulated quadrupole moment Q (Stone, IAEA, INDC(NDS)-0833, 2021). A site's number counts its element's sites in the structure's order.", "The gradient at Ni is less sure than the known error says. In our repeats of gradients over 0.3 × 10²¹ V/m² that passed our other checks, our DFT code's and VASP's sizes differed by over a quarter at 17 of 48 sites of Ni and 12 of 44 of Ir, against 4% of all others."], "caution": "Some of these results are doubtful; see the notes after them.", "structure": {"cell": {"a": 8.979, "c": 4.042}, "sites": [["Y", "1a", 0, 0, 0], ["Y", "2d", "1/3", "2/3", 0.5], ["Ni", "6l", 0.1808, 0.3616, 0], ["Al", "3f", 0.5, 0, 0], ["Al", "6k", 0.297, 0, 0.5]], "relaxed_in": "r²SCAN", "starting_structure": "a calculated one from the Materials Project"}, "values": {"sites": {"Y1": {"Vzz_1e21_V_per_m2": 13.4, "asymmetry": 0.0}, "Y2": {"Vzz_1e21_V_per_m2": -0.67, "asymmetry": 0.0}, "Ni": {"Vzz_1e21_V_per_m2": -1.62, "asymmetry": 0.41, "isotope": "61Ni", "quadrupole_coupling_size_MHz": 6.33, "highest_NQR_line_MHz": 3.26}, "Al1": {"Vzz_1e21_V_per_m2": 2.12, "asymmetry": 0.11, "Vzz_axis": "along c", "isotope": "27Al", "quadrupole_coupling_size_MHz": 7.52, "highest_NQR_line_MHz": 2.25}, "Al2": {"Vzz_1e21_V_per_m2": 2.69, "asymmetry": 0.58, "Vzz_axis": "at right angles to c", "isotope": "27Al", "quadrupole_coupling_size_MHz": 9.55, "highest_NQR_line_MHz": 2.71}}}, "ground_state": {"method": "r²SCAN", "program": "our DFT code", "energy_above_hull_meV_per_atom": 0, "magnetic_order": "none"}, "notes_on_the_results": {"notes": ["By Löwdin's projections, Al1's p orbital along the axis of Vzz holds 0.72 electrons, and the two across it 0.89 each on average; Al2's p orbital along the axis of Vzz holds 0.75 electrons, and the two across it 0.87 each on average. These counts move charge from anions to cations, so they compare only between sites with like neighbours, and to about 0.03 electron. So small an imbalance says little about the gradient.", "At Y1, Y2 and Ni, a coarser mesh of k-points may change the gradient by up to a quarter, or by 0.04 × 10²¹ V/m² where it is small."]}, "run_times": {"this_property": ["Our DFT code, r²SCAN single point with electric field gradients, 2 runs (18 atoms): 11 s (784 k-points) and 11 s (432 k-points) on 16 vCPUs.", "Our DFT code, r²SCAN single point (18 atoms, 432 k-points): 9 s on 16 vCPUs (AMD EPYC).", "Together these used 8.3 vCPU-minutes."]}}